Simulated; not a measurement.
{"formula": "CeGdS2", "space_group": "R-3m", "property": "magnetic ground state among collinear orders", "method": {"name": "r²SCAN", "program": "dft", "known_error": "On compounds of Ce, Yb and the actinides in our tests, it told rightly whether a magnet has a net moment or is an antiferromagnet in 29 of 41, and gave moments to 30 of 43 that have no magnetic order. Its competing phases and elements may have used any of our builds. Put on one zero, their energies agreed within 0.13 meV per atom in nine of ten, but about one magnetic run in fifty ended in another state."}, "notes": ["The moments are spins alone, and a site's is that within a sphere whose radius is about 0.4 of its atom's shortest bond.", "r²SCAN leaves the 4f electron of trivalent Ce at the Fermi level, which can make an insulator a metal. A partly filled 4f shell has several states in r²SCAN, and a calculation can end in one that is up to 0.1 eV per atom above the lowest.", "r²SCAN can give a metal moments that are too large, or that the real one lacks, and can choose the wrong order.", "The moment on Ce is the spin alone, without the orbital moment, which opposes the spin and is usually larger."], "caution": "Some of these results are doubtful; see the notes after them.", "values": {"magnetic_order": "antiferromagnetic", "kind_of_order_is_decided_in_this_method": true, "net_moment_μB_per_formula_unit": 0.0, "site_moments_μB": {"Ce": [1.03, -1.03], "Gd": [7.01, -7.01]}, "list_of_orders": [{"order": "the ground state's order (spins opposed in half of the Ce–Ce pairs at 4.00 Å, all at 4.03 Å, none of the Ce–Gd pairs at 4.03 Å, half at 4.05 Å and all at 5.69 Å)", "energy_meV_per_magnetic_atom": -16.2}, {"order": "spins opposed in half of the Ce–Ce pairs at 4.00 Å, all at 4.03 Å, half of the Ce–Gd pairs at 4.03 Å, half at 4.05 Å and half at 5.69 Å", "energy_meV_per_magnetic_atom": -9.7}, {"order": "Ce opposed to Gd (spins opposed in none of the Ce–Ce pairs at 4.00 Å, none at 4.03 Å, all of the Ce–Gd pairs at 4.03 Å, all at 4.05 Å and all at 5.69 Å)", "energy_meV_per_magnetic_atom": -8.3}, {"order": "parallel spins", "energy_meV_per_magnetic_atom": 0}]}, "structure": {"cell": {"a": 4.018, "c": 19.801}, "sites": [["Ce", "3a", 0, 0, 0], ["Gd", "3b", 0, 0, 0.5], ["S", "6c", 0, 0, 0.246]], "relaxed_in": "r²SCAN", "starting_structure": "a calculated one from the Alexandria database"}, "ground_state": {"method": "r²SCAN", "program": "dft", "energy_above_hull_meV_per_atom": 0}, "notes_on_the_results": {"notes": ["By their coarse meshes of k-points, the list's energies can be several meV off.", "Spins are opposed in 2/3 of the Ce–Ce pairs at 4.02 Å and in 2/3 of the Gd–Gd pairs at 4.02 Å. The spins form alternating (012) layers, 3.3 Å apart. The pairs that S bridges at over 140° are Ce–S–Gd at 5.69 Å (177°), all opposed.", "This is the lowest state found from 18 collinear starts. The list's distances and energies, per Ce or Gd atom, are from rougher runs with fewer k-points, on one structure close to the final one. With the two compared states relaxed and with the full k-points, this state lies 13.2 meV per Ce or Gd atom below parallel spins. The list leaves out further states, from +2.0 up.", "The starting structure's symmetry leaves electrons in a partly filled degenerate level, so strains that split it were tried too, and led to this state. Parallel spins weren't found with the same distortion, so the small difference between the two may hold more than a coupling of the spins.", "A distortion to a lower symmetry strains the crystal by up to 0.2%, which is averaged out in the structure that is given."]}}